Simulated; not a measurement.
{"formula": "KAgNiCl6", "space_group": "P312", "property": "relaxed structure and formation energy", "method": {"name": "r²SCAN+U+rVV10 (U = 2.4 eV on Ni)", "program": "dft", "known_error": "On oxides and halides with a U in our tests, it missed measured formation enthalpies by 0.03 eV per atom and volumes by 2% on average. Its competing phases and elements may have used any of our builds. Put on one zero, their energies agreed within 0.13 meV per atom in nine of ten, but about one magnetic run in fifty ended in another state."}, "notes": ["A learned potential took the relaxation's first steps, and DFT finished it. No distortion of lower symmetry was looked for, except any that an order of spins or orbitals brings, so the crystal may be unstable against one.", "The hull is built from a list of measured and predicted phases of these elements, in the same method. Most of those were relaxed by a learned potential and then loosely by DFT, which in a few left the potential's cell as it was.", "The energies of the metals with a U, and of O₂, F₂ and Cl₂, each have a shift that is fitted to measured formation enthalpies.", "The formation energy is relative to bcc K, fcc Ag, Ni's fitted energy and Cl₂'s fitted energy.", "Our list of phases has no other structure of this formula, so none was compared.", "Its gap is called direct or indirect in the zone of the magnetic cell, which is twice as large as the crystal's primitive cell and folds its bands.", "r²SCAN+U+rVV10 can choose the wrong magnetic order, or give one to a crystal that really has none."], "caution": "Some of these results are doubtful; see the notes after them.", "values": {"formation_energy_eV_per_atom": -0.965, "energy_above_hull_meV_per_atom": 80, "band_gap_eV": 0.59, "gap_is_direct": true, "least_direct_gap_eV": 0.59, "density_g_per_cm3": 2.94, "volume_Å3_per_atom": 26.22, "magnetic_order": "antiferromagnetic", "kind_of_order_is_decided_in_this_method": true, "net_moment_μB_per_formula_unit": 0.0, "dimensions_of_bonding": 3, "is_polar": false, "nearest_neighbours_Å": {"Ni–Cl": 2.4, "Ag–Cl": 2.5, "K–Cl": 3.07}, "neighbours": {"K": "6 Cl at 3.07 Å [KCl₆ octahedron, angles 82 to 100°]", "Ag": "6 Cl at 2.50 Å [AgCl₆ octahedron, angles 81 to 96°]", "Ni": "6 Cl at 2.40 Å [NiCl₆ octahedron, angles 86 to 96°]", "Cl": "1 Ni at 2.40 Å, 1 Ag at 2.50 Å (Ni–Cl–Ag 97°) and 1 K at 3.07 Å"}, "shortest_distances_of_other_pairs_Å": {"Ag–Ni": 3.65}, "lowest_mixture_of_other_formulas": [{"formula": "KAgCl3", "space_group": "Pnma", "share_of_atoms": 0.556, "formation_energy_eV_per_atom": -1.258, "structure_is_from": "Alexandria"}, {"formula": "NiCl2", "space_group": "R-3m", "share_of_atoms": 0.333, "formation_energy_eV_per_atom": -1.039, "structure_is_from": "the Materials Project"}, {"formula": "Cl2", "share_of_atoms": 0.111}], "energy_above_that_mixture_meV_per_atom": 80}, "structure": {"cell": {"a": 6.324, "c": 6.812}, "sites": [["K", "1a", 0, 0, 0], ["Ag", "1d", "1/3", "2/3", 0.5], ["Ni", "1f", "2/3", "1/3", 0.5], ["Cl", "6l", 0.374, 0.0121, 0.7051]], "relaxed_in": "r²SCAN+U+rVV10 (U = 2.4 eV on Ni)", "before_relaxation": {"source": "a calculated one from the Alexandria database", "space_group": "P312", "cell": {"a": 6.645, "c": 6.677}, "sites": [["K", "1a", 0, 0, 0], ["Ag", "1d", "1/3", "2/3", 0.5], ["Ni", "1f", "2/3", "1/3", 0.5], ["Cl", "6l", 0.3995, 0.048, 0.698]]}}, "notes_on_the_results": {"notes": ["Through its 6 Cl, Ag shares edges with 3 Ni. Through its 6 Cl, Ni shares edges with 3 Ag. That count leaves out K.", "Occupations of the d shells' natural orbitals, out of 1 for each spin, with U = 2.4 eV on Ni: Ni, majority 1.00 × 5 and minority 0.99 × 3, 0.17 × 2.", "The crystal has moments on Ag, which has no U, and in our tests on such compounds the gap in r²SCAN+U+rVV10 was typically a third of HSE06's."]}, "run_times": {"relaxation_and_ground_state": ["The learned potential PET-OMat, first guess at the structure, which DFT may not use (9 atoms): 8 s on 4 vCPUs (AMD EPYC).", "r²SCAN+U+rVV10 single point (9 atoms, 4×4×4 k-mesh, spin-polarised): 62 s on 4 vCPUs (Intel Xeon).", "r²SCAN+U+rVV10 search for the lowest filling of the orbitals (9 atoms, 12 k-points, spin-polarised, light settings): 42 s on 4 vCPUs (Intel Xeon).", "r²SCAN+U+rVV10 single point, 9 runs (9 atoms): from 8 s (96 k-points, light settings) to 70 s (4×4×4 k-mesh, spin-polarised) on 4 vCPUs (Intel Xeon), summing to 5.7 min.", "r²SCAN+U+rVV10 single point, 7 runs (18 atoms, spin-polarised): from 13 s to 34 s (both of those: 48 k-points, light settings) on 16 vCPUs, summing to 2.5 min.", "r²SCAN+U+rVV10 relaxation (9 atoms, 192 k-points, spin-polarised, 7 steps): 52 s on 16 vCPUs (Intel Xeon).", "r²SCAN+U+rVV10 single point with band energies, 2 runs (18 atoms, 96 k-points, spin-polarised): 26 s (bands at 19 k-points) and 61 s (bands at 55 k-points) on 16 vCPUs (Intel Xeon).", "Together these used 1.8 vCPU-hours."]}}